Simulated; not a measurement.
{"formula": "Ag3BiO3", "space_group": "I4_1", "property": "point defect", "of": {"defect": "Ag vacancy", "site": ["Ag", "8b", 0.0263, 0.5886, 0.1168]}, "method": {"name": "r²SCAN supercell at one k-point, searched from several starting structures in PBEsol, corrected for its size, and set against HSE06's band edges", "program": "VASP 6.6.1, with our DFT code for the band edges and the permittivity, and pydefect 0.10.1 for the correction", "known_error": "This sort of defect wasn't checked systematically, but donors' levels deeper than 0.1 eV were 0.4 eV from measured ones on average, and anion vacancies' 0.6 eV, and localised holes were up to 0.8 eV too deep; formation energies were 0.5 eV off for Schottky and Frenkel pairs, nearly all in halides, and a like calculation of neutral oxygen vacancies was 0.8 eV off."}, "notes": ["Only the nearest neighbours are listed, so longer bonds may be left out. In such a compound of Bi, HSE06's gap may be too wide as well as too narrow, and the levels' depths err with it. The edges' error also passes into the formation energies of charged states, and of those with a shallow or localised carrier.", "The remaining notes are on the crystal's structure and ground state.", "r²SCAN puts Cu's and Ag's filled d levels too high, so such a compound's gap is typically 0.8 to 1.5 eV too narrow, and can close."], "caution": "Some of these results are doubtful; see the notes after them.", "values": {"host_band_gap_eV": 2.62, "stable_charges": [0, -1], "further_charges_may_be_stable": true, "transition_levels": [{"charges": "0/-1", "above_valence_band_eV": 0.25, "below_conduction_band_eV": 2.37}], "formation_energy_with_fermi_level_at_valence_band_top_eV": {"+1": 1.48, "0": 0.96, "-1": 1.21}, "formation_energy_with_fermi_level_in_mid_gap_eV": -0.1, "growth_for_these_energies": {"chemical_potentials_from_elements_at_0_K_eV": {"Ag": 0.0}, "in_equilibrium_with": ["solid Bi₂O₃ from the Materials Project", "solid Ag₅BiO₄ from the Materials Project", "solid Ag₃O from the Materials Project"]}, "unpaired_electrons": {"0": 1, "-1": 0}}, "structure": {"cell": {"a": 14.276, "c": 8.783}, "sites": [["Ag", "8b", 0.0001, 0.2295, 0], ["Ag", "8b", 0.0263, 0.5886, 0.1168], ["Ag", "8b", 0.054, 0.4095, 0.7849], ["Ag", "8b", 0.0595, 0.9169, 0.2253], ["Ag", "8b", 0.1449, 0.1965, 0.7666], ["Ag", "8b", 0.1492, 0.7158, 0.2464], ["Bi", "8b", 0.0986, 0.7783, 0.6299], ["Bi", "8b", 0.0994, 0.2716, 0.3777], ["O", "8b", 0.0376, 0.9075, 0.6637], ["O", "8b", 0.0354, 0.3994, 0.3377], ["O", "8b", 0.0443, 0.2822, 0.6525], ["O", "8b", 0.0429, 0.7945, 0.3617], ["O", "8b", 0.1254, 0.245, 0.1317], ["O", "8b", 0.1277, 0.7558, 0.8762]], "relaxed_in": "r²SCAN", "starting_structure": "a measured one from the Crystallography Open Database"}, "ground_state": {"method": "r²SCAN", "program": "our DFT code", "energy_above_hull_meV_per_atom": 3, "magnetic_order": "none"}, "notes_on_the_results": {"notes": ["Charges from +1 to −1 were calculated, in a supercell of 112 atoms whose images lie 11.0 Å apart. There, at one mean-value k-point, away from Γ, VASP relaxed 16 defect structures with PBEsol, and then, with r²SCAN, the best at each charge that the defect held. A relaxation stops, often at its first step in the second functional, once it is predicted to gain under 4 meV more in the first or 8 meV in the second, and that gain is counted. One that runs out of steps may have up to 50 meV left. The size correction (after Kumagai and Oba) uses a static permittivity of 15.0 to 17.0 by axis. Of three sites it is on the one that is lowest at a charge of −1, by 0.22 and 0.39 eV in PBEsol. Its other charges were started only there, and on another site its levels may differ. Of the six sites that Ag has, only three were calculated.", "Aligned by the mean electrostatic potential, HSE06's valence-band top lies 0.59 eV below r²SCAN's, and its conduction-band bottom 0.18 eV above r²SCAN's, whose gap is 1.85 eV with the supercell's settings. These values leave out spin–orbit coupling, which narrows the ground state's gap by 0.08 eV. Unless it is said below, a deep level stays put while those edges move, so its depth changes by that edge's shift.", "At the level (0/−1) the hole is localised on a single Ag (one with 3 O neighbours), though it is at the point of spreading. Its energy is taken from the orbital that it empties, in the distorted cell with that orbital filled, since r²SCAN would spread it out, and moves with the valence-band top from r²SCAN to HSE06. In our tests holes that spread this far over their neighbours came out 0.2 to 0.3 eV too deep in a cell of the usual size. So this acceptor may really be shallow. It isn't known whether the defect can turn positive, since no starting structure put a second hole into the first one's distortion.", "At a charge of −1, its 2 nearest O (at first 2.14 Å away) move by under 0.05 Å on average. At a charge of 0 the defect has the localised hole. 32% of its orbital is on one Ag, with 19% in all on three O nearby. The Ag's 3 bonds to O, of 2.15 to 2.58 Å, shorten by between 0.05 and 0.22 Å.", "At a charge of +1 it or the atoms near it can rearrange, but the best such structure that was found misses being stable by 0.52 eV where it comes nearest: one O atom nearby moves 2.5 Å, into the empty site, and then has 1 O at 1.51 Å.", "By these energies the crystal can't form from O₂ at 1000 K and 1 bar (−1.10 eV for O), so, of the growths that its competing phases allow, the one that needs the least of that gas is taken, whether or not it is the best. These energies put the crystal 3 meV per atom above its competing phases of other formulas, which is within the functional's error, so it is taken as level with them, which narrows the chemical potentials' range or fixes them.", "The following capture's numbers are only for information, and aren't settled, since the carrier is loosely trapped, and in GaN such a one's emission came out 0.8 eV too low. At a charge of 0 the defect can capture an electron from the conduction-band bottom, which frees 2.37 eV. The atoms then move, by 2.6 amu^½ Å in mass-weighted distance, and give 0.31 eV to phonons, so the emission peaks at 2.06 eV. Of that relaxation, 0.11 eV is the correction for the cell's size, mostly for the ions' polarisation beyond it. The motion and its forces are only those within the cell. By the forces that set off that motion, the phonons' mean energy is 48 meV, and so the Huang–Rhys factor is 6.4. That makes the band 0.29 eV wide at half its height in the cold, and 0.33 eV at 300 K. The two states' parabolas cross 3.5 eV up, which is the classical barrier to capture without light. Any error in HSE06's gap passes into these energies.", "With the Fermi level less than 1.41 eV below the conduction-band bottom its energy is below zero, so it would form until it had pushed the Fermi level back."]}, "run_times": {"this_property": ["Our DFT code, HSE06 single point with band energies (56 atoms, 2×2×2 k-mesh, bands at 2 k-points): 8.8 min on 32 vCPUs (Intel Xeon).", "Our DFT code, r²SCAN single point with band energies (56 atoms, 24 k-points, bands at 4 k-points): 39 s on 16 vCPUs (Intel Xeon).", "Our DFT code, r²SCAN DFPT Γ-point phonons, permittivity and Born charges with their ground state (56 atoms, 3×3×3 k-mesh, further k-points of its own for the field's response): 21 min on 16 vCPUs (Intel Xeon).", "pydefect, finite-size charge corrections, 18 runs: 2 to 3 s each on 4 vCPUs (AMD EPYC), summing to 42 s.", "Its runs, timed or not, include those on the perfect crystal, and any on an element, but not those behind its hull of competing phases."]}}